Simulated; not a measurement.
{"material": "I4₁/amd YSi₂(001) on P6/mmm VB₂(10-11)", "family": "joints between two conductors", "design": {"substrate": "VB2", "film": "YSi2", "fit": 1}, "method": "One abrupt interface between two stoichiometric slabs in vacuum, at 0 K, with the film strained to the substrate. Indices are on the axes of each space group's standard setting. Each crystal was relaxed beforehand in r²SCAN+rVV10 in VASP. The learned potential PET-MAD ranked its faces and endings, and with D3 chose the arrangement, and but for magnetic metals and some other magnets set the film's thinning and inner displacements and each slab's far face, which DFT holds as they are. r²SCAN+rVV10 in our DFT code (PAW, 480 eV, dipole correction) relaxed up to 6 Å on each side of the interface, and the same atoms of each slab alone, for up to three pairs of endings. The values are those of the pair with the highest work of separation less the cost of its two cuts, which is the potential's less what the bare slabs gain in DFT.", "check_against_measurements": {"summary": "The works were compared with published values for 30 pairs. The 6 pairs of solid elements, whose values rest on estimated surface energies, were 0.27 J/m² off (root mean square), but the 24 of a metal on a carbide, nitride or boride, mostly measured as liquid drops and then raised by 28% (the median by which the solid metals' calculated surface energies exceed their liquids' measured surface tensions), were 1.3 J/m² too high on average, and their differences hardly beat predicting none (1.15 against 1.26 J/m²). The work functions of 41 faces, nearly all of elements, were 0.31 eV off, and 0.11 eV too low on average. Works between other compounds, and the distance, are unchecked. About a fifth of the library was added after this comparison: most of its magnets, ordered alloys and semimetals, every crystal of over 24 atoms, and those with Pr, Nd or a noble gas.", "properties": {"work of separation": {"bar": "missed, with an error in a change of 1.18 J/m², against a bar of 0.45 and 1.44 for predicting no change", "least_change_taken_as_resolved": "1.45 J/m²"}, "contact potential": {"bar": "missed, with an error in a change of 0.41 eV, against a bar of 0.30 and 0.82 for predicting no change", "least_change_taken_as_resolved": "0.45 eV"}}}, "warnings": ["Nothing tests how far the two crystals would react in time, or whether this interface could be grown. Other faces, endings or oxygen contents can give very different values."], "substrate": {"formula": "VB2", "space_group": "P6/mmm", "lattice_lengths_A": [2.986, 2.986, 3.008], "face": "(10-11)", "cells_in_the_ending": 1, "outer_planes_before_relaxing": "B, V at 0.3 Å, B at 0.7 Å, B at 2.0 Å", "on_the_relaxed_bare_face": "each element's outermost atom lies at a depth of 0.0 Å for B and 0.4 Å for V", "bare_work_function_eV": 4.73}, "film": {"formula": "YSi2", "space_group": "I4_1/amd", "lattice_lengths_A": [3.953, 3.953, 14.593], "face": "(001)", "cells_in_the_ending": 1, "outer_planes_before_relaxing": "Si, Y at 1.2 Å, Si at 2.4 Å", "on_the_relaxed_bare_face": "each element's outermost atom lies at a depth of 0.0 Å for Si and 1.1 Å for Y", "note": "The lattice lengths are the unstrained crystal's, and the bare levels the strained film's.", "bare_work_function_eV": 4.51}, "fit": "6 cells of YSi₂(001) on 8 of VB₂(10-11), with [010] along [10-1-2], in 94.7 Å² and 216 atoms; the film is strained by +0.7% and +0.4% in the plane and −0.7% along its normal", "values": {"work_of_separation_J_per_m2": 2.41, "shortest_distance_across_A": 2.03, "contact_potential_eV": -0.22}, "standard_errors": {}, "definitions": {"work_of_separation_J_per_m2": "The energy to part the interface into two relaxed slabs, with the film still strained.", "shortest_distance_across_A": "The shortest distance between an atom of the substrate and one of the film.", "contact_potential_eV": "The film's work function less the substrate's, on the bare faces that join."}, "search": ["the learned potential PET-MAD, with D3's dispersion, relaxed 32 placings, and has a work of separation of 2.63 J/m² for this one", "VB₂ ends, before relaxing and in one cell of its face, in B, V at 0.3 Å, B at 0.7 Å, B at 2.0 Å", "YSi₂ ends, before relaxing and in one cell of its face, in Si, Y at 1.2 Å, Si at 2.4 Å"], "other_endings": [], "bonding": "shortest distance across 2.03 Å (Si–B, the film's atom first); contacts within 1.17 times their covalent radii and 0.7 Å of both atoms' shortest: Si–B 8.4 per nm² at 2.03–2.26 Å, Si–V 9.5 per nm² at 2.39–2.73 Å, Y–B 8.4 per nm² at 2.66–2.82 Å", "structure": {"cell_A": [[0.0, 7.933, 0.0], [-11.942, 0.0, 0.0], [0.0, 0.0, 38.4]], "symbols": "B V B B V B B V B B V B B V B B V B B V B B V B B V B B V B B V B B V B B V B B V B B V B B V B B V B B V B B V B B V B B V B B V B B V B B V B B V B B V B B V B B V B B V B B V B B V B B V B B V B B V B B V B B V B B V B B V B B V B B V B B V B B V B B V B B V B B V B B V B B V B B V B Si Y Si Si Y Si Si Y Si Si Y Si Si Y Si Si Y Si Si Y Si Si Y Si Si Y Si Si Y Si Si Y Si Si Y Si Si Y Si Si Y Si Si Y Si Si Y Si Si Y Si Si Y Si Si Y Si Si Y Si Si Y Si Si Y Si Si Y Si Si Y Si", "substrate_atoms": 144, "positions_from_the_learned_potential_A": [[-8.96, 1.21, 6.78], [-8.96, 3.56, 7.2], [-7.46, 1.85, 7.2], [-7.46, 2.91, 8.7], [-8.96, 1.21, 9.07], [-8.96, 3.47, 9.36], [-7.46, 0.62, 10.67], [-7.46, 2.88, 11.0], [-8.96, 1.17, 11.32], [-8.96, 2.3, 12.63], [-7.46, 0.6, 12.94], [-7.46, 2.85, 13.27], [-8.96, 0.01, 14.56], [-8.96, 2.28, 14.88], [-7.47, 0.59, 15.22], [-7.49, 1.64, 16.67], [-8.96, 7.88, 16.72], [-8.99, 2.25, 17.19], [-10.45, 5.18, 6.78], [-10.45, 7.53, 7.2], [-8.96, 5.82, 7.2], [-8.96, 6.87, 8.7], [-10.45, 5.17, 9.07], [-10.45, 7.44, 9.36], [-8.96, 4.59, 10.67], [-8.96, 6.84, 11.0], [-10.45, 5.14, 11.32], [-10.45, 6.26, 12.63], [-8.96, 4.56, 12.94], [-8.96, 6.82, 13.27], [-10.45, 3.99, 14.56], [-10.45, 6.24, 14.9], [-8.95, 4.55, 15.22], [-8.93, 5.61, 16.66], [-10.45, 3.95, 16.72], [-10.44, 6.14, 17.34], [-5.97, 1.21, 6.78], [-5.97, 3.56, 7.2], [-4.48, 1.85, 7.2], [-4.48, 2.91, 8.7], [-5.97, 1.21, 9.07], [-5.97, 3.47, 9.36], [-4.48, 0.62, 10.67], [-4.48, 2.88, 11.0], [-5.97, 1.17, 11.32], [-5.97, 2.3, 12.63], [-4.48, 0.59, 12.94], [-4.48, 2.85, 13.28], [-5.97, 0.02, 14.56], [-5.97, 2.28, 14.9], [-4.48, 0.59, 15.22], [-4.48, 1.65, 16.66], [-5.97, 7.92, 16.72], [-5.99, 2.18, 17.34], [-7.46, 5.18, 6.78], [-7.46, 7.53, 7.2], [-5.97, 5.82, 7.2], [-5.97, 6.87, 8.7], [-7.46, 5.17, 9.07], [-7.46, 7.44, 9.36], [-5.97, 4.59, 10.67], [-5.97, 6.84, 11.0], [-7.46, 5.14, 11.32], [-7.46, 6.26, 12.63], [-5.97, 4.56, 12.94], [-5.97, 6.82, 13.27], [-7.46, 3.98, 14.55], [-7.46, 6.25, 14.88], [-5.96, 4.52, 15.22], [-5.96, 5.64, 16.52], [-7.45, 3.91, 16.72], [-7.43, 6.21, 17.19], [-2.98, 1.21, 6.78], [-2.99, 3.56, 7.2], [-1.49, 1.85, 7.2], [-1.49, 2.91, 8.7], [-2.98, 1.21, 9.07], [-2.99, 3.47, 9.36], [-1.49, 0.62, 10.67], [-1.49, 2.88, 11.0], [-2.99, 1.17, 11.32], [-2.99, 2.3, 12.63], [-1.49, 0.6, 12.94], [-1.49, 2.86, 13.27], [-2.98, 0.02, 14.56], [-2.98, 2.28, 14.9], [-1.48, 0.58, 15.24], [-1.46, 1.67, 16.64], [-2.99, 7.9, 16.71], [-2.96, 2.19, 17.24], [-4.48, 5.18, 6.78], [-4.48, 7.53, 7.2], [-2.99, 5.82, 7.2], [-2.99, 6.87, 8.7], [-4.48, 5.17, 9.07], [-4.48, 7.44, 9.36], [-2.99, 4.59, 10.67], [-2.99, 6.84, 11.0], [-4.48, 5.14, 11.32], [-4.48, 6.26, 12.63], [-2.99, 4.56, 12.94], [-2.98, 6.82, 13.27], [-4.47, 3.97, 14.58], [-4.48, 6.25, 14.88], [-2.99, 4.55, 15.24], [-3.02, 5.63, 16.64], [-4.47, 3.94, 16.83], [-4.51, 6.22, 17.27], [-11.94, 1.21, 6.78], [-0.0, 3.56, 7.2], [-10.45, 1.85, 7.2], [-10.45, 2.91, 8.7], [-11.94, 1.21, 9.07], [-11.94, 3.47, 9.36], [-10.45, 0.62, 10.67], [-10.45, 2.88, 11.0], [-11.94, 1.17, 11.32], [-0.0, 2.3, 12.63], [-10.45, 0.59, 12.94], [-10.45, 2.86, 13.27], [-0.0, 0.0, 14.58], [-11.94, 2.28, 14.88], [-10.46, 0.55, 15.22], [-10.46, 1.67, 16.52], [-0.01, 7.91, 16.83], [-11.91, 2.25, 17.27], [-1.49, 5.18, 6.78], [-1.49, 7.53, 7.2], [-11.94, 5.82, 7.2], [-11.94, 6.87, 8.7], [-1.49, 5.17, 9.07], [-1.49, 7.44, 9.36], [-0.0, 4.59, 10.67], [-0.0, 6.84, 11.0], [-1.49, 5.14, 11.32], [-1.49, 6.26, 12.63], [-0.0, 4.56, 12.94], [-11.94, 6.82, 13.28], [-1.5, 3.99, 14.56], [-1.5, 6.25, 14.9], [-11.94, 4.56, 15.22], [-0.0, 5.61, 16.67], [-1.48, 3.93, 16.71], [-1.52, 6.16, 17.25], [-10.19, 5.24, 31.62], [-8.19, 3.26, 30.54], [-10.18, 5.25, 29.34], [-8.19, 5.25, 28.11], [-10.18, 3.27, 26.92], [-8.18, 5.25, 25.8], [-8.19, 3.26, 24.56], [-10.15, 5.25, 23.44], [-8.19, 3.28, 22.2], [-10.17, 3.28, 20.99], [-8.6, 5.27, 19.34], [-6.1, 6.66, 18.74], [-6.2, 5.24, 31.62], [-4.21, 3.26, 30.54], [-6.2, 5.25, 29.34], [-4.21, 5.25, 28.11], [-6.2, 3.27, 26.92], [-4.2, 5.25, 25.8], [-4.21, 3.26, 24.56], [-6.19, 5.25, 23.4], [-4.22, 3.16, 22.24], [-6.2, 3.24, 21.01], [-4.15, 5.24, 20.14], [-1.96, 7.4, 18.78], [-2.22, 5.24, 31.62], [-0.23, 3.26, 30.54], [-2.22, 5.25, 29.34], [-0.23, 5.25, 28.11], [-2.21, 3.27, 26.92], [-0.22, 5.25, 25.8], [-0.23, 3.26, 24.56], [-2.25, 5.24, 23.46], [-0.21, 3.36, 22.24], [-2.22, 3.21, 21.06], [-0.17, 5.18, 19.37], [-10.3, 7.67, 18.73], [-10.19, 1.28, 31.62], [-8.19, 7.23, 30.54], [-10.18, 1.28, 29.34], [-8.19, 1.28, 28.11], [-10.18, 7.23, 26.92], [-8.18, 1.28, 25.8], [-8.19, 7.23, 24.56], [-10.19, 1.29, 23.4], [-8.2, 7.24, 22.2], [-10.19, 7.2, 21.01], [-7.83, 1.31, 19.36], [-6.12, 3.7, 18.73], [-6.2, 1.28, 31.62], [-4.21, 7.23, 30.54], [-6.2, 1.28, 29.34], [-4.21, 1.28, 28.11], [-6.2, 7.23, 26.92], [-4.2, 1.28, 25.8], [-4.21, 7.23, 24.56], [-6.23, 1.28, 23.44], [-4.23, 7.33, 22.24], [-6.22, 7.25, 21.0], [-4.31, 1.22, 19.37], [-2.51, 3.41, 18.78], [-2.22, 1.28, 31.62], [-0.23, 7.23, 30.54], [-2.22, 1.28, 29.34], [-0.23, 1.28, 28.11], [-2.21, 7.23, 26.92], [-0.22, 1.28, 25.8], [-0.23, 7.23, 24.56], [-2.19, 1.27, 23.46], [-0.22, 7.12, 22.24], [-2.22, 7.18, 21.06], [-0.29, 1.27, 20.15], [-10.32, 2.7, 18.74]], "relaxed_positions_A": [[-8.96, 1.21, 6.78], [-8.96, 3.56, 7.2], [-7.46, 1.85, 7.2], [-7.46, 2.91, 8.7], [-8.96, 1.21, 9.07], [-8.96, 3.47, 9.36], [-7.46, 0.62, 10.67], [-7.46, 2.88, 11.0], [-8.96, 1.17, 11.32], [-8.96, 2.3, 12.63], [-7.46, 0.6, 12.94], [-7.46, 2.86, 13.28], [-8.96, 0.02, 14.57], [-8.96, 2.29, 14.92], [-7.47, 0.59, 15.26], [-7.48, 1.66, 16.7], [-8.97, 7.89, 16.76], [-8.99, 2.25, 17.23], [-10.45, 5.18, 6.78], [-10.45, 7.53, 7.2], [-8.96, 5.82, 7.2], [-8.96, 6.87, 8.7], [-10.45, 5.17, 9.07], [-10.45, 7.44, 9.36], [-8.96, 4.59, 10.67], [-8.96, 6.84, 11.0], [-10.45, 5.14, 11.32], [-10.45, 6.26, 12.63], [-8.96, 4.57, 12.94], [-8.96, 6.82, 13.28], [-10.45, 4.0, 14.57], [-10.45, 6.24, 14.92], [-8.95, 4.56, 15.26], [-8.94, 5.62, 16.69], [-10.45, 3.95, 16.76], [-10.44, 6.15, 17.36], [-5.97, 1.21, 6.78], [-5.97, 3.56, 7.2], [-4.48, 1.85, 7.2], [-4.48, 2.91, 8.7], [-5.97, 1.21, 9.07], [-5.97, 3.47, 9.36], [-4.48, 0.62, 10.67], [-4.48, 2.88, 11.0], [-5.97, 1.17, 11.32], [-5.97, 2.3, 12.63], [-4.48, 0.6, 12.94], [-4.48, 2.85, 13.29], [-5.97, 0.03, 14.57], [-5.97, 2.28, 14.92], [-4.48, 0.6, 15.25], [-4.47, 1.66, 16.69], [-5.97, 7.92, 16.76], [-5.98, 2.19, 17.36], [-7.46, 5.18, 6.78], [-7.46, 7.53, 7.2], [-5.97, 5.82, 7.2], [-5.97, 6.87, 8.7], [-7.46, 5.17, 9.07], [-7.46, 7.44, 9.36], [-5.97, 4.59, 10.67], [-5.97, 6.84, 11.0], [-7.46, 5.14, 11.32], [-7.46, 6.26, 12.63], [-5.97, 4.56, 12.95], [-5.97, 6.83, 13.28], [-7.46, 3.98, 14.57], [-7.46, 6.26, 14.92], [-5.96, 4.52, 15.25], [-5.96, 5.64, 16.56], [-7.45, 3.92, 16.75], [-7.43, 6.22, 17.23], [-2.98, 1.21, 6.78], [-2.99, 3.56, 7.2], [-1.49, 1.85, 7.2], [-1.49, 2.91, 8.7], [-2.98, 1.21, 9.07], [-2.99, 3.47, 9.36], [-1.49, 0.62, 10.67], [-1.49, 2.88, 11.0], [-2.99, 1.17, 11.32], [-2.99, 2.3, 12.63], [-1.49, 0.6, 12.95], [-1.49, 2.86, 13.28], [-2.99, 0.03, 14.57], [-2.99, 2.29, 14.92], [-1.49, 0.58, 15.27], [-1.46, 1.68, 16.66], [-2.99, 7.9, 16.74], [-2.96, 2.2, 17.27], [-4.48, 5.18, 6.78], [-4.48, 7.53, 7.2], [-2.99, 5.82, 7.2], [-2.99, 6.87, 8.7], [-4.48, 5.17, 9.07], [-4.48, 7.44, 9.36], [-2.99, 4.59, 10.67], [-2.99, 6.84, 11.0], [-4.48, 5.14, 11.32], [-4.48, 6.26, 12.63], [-2.99, 4.57, 12.95], [-2.98, 6.83, 13.28], [-4.47, 3.98, 14.6], [-4.48, 6.26, 14.91], [-2.99, 4.55, 15.27], [-3.01, 5.65, 16.66], [-4.47, 3.96, 16.86], [-4.51, 6.24, 17.28], [-11.94, 1.21, 6.78], [-0.0, 3.56, 7.2], [-10.45, 1.85, 7.2], [-10.45, 2.91, 8.7], [-11.94, 1.21, 9.07], [-11.94, 3.47, 9.36], [-10.45, 0.62, 10.67], [-10.45, 2.88, 11.0], [-11.94, 1.17, 11.32], [0.0, 2.3, 12.63], [-10.45, 0.6, 12.95], [-10.45, 2.86, 13.28], [-0.0, 0.01, 14.59], [-11.94, 2.29, 14.91], [-10.46, 0.55, 15.25], [-10.46, 1.68, 16.56], [-0.01, 7.93, 16.86], [-11.91, 2.27, 17.28], [-1.49, 5.18, 6.78], [-1.49, 7.53, 7.2], [-11.94, 5.82, 7.2], [-11.94, 6.87, 8.7], [-1.49, 5.17, 9.07], [-1.49, 7.44, 9.36], [-0.0, 4.59, 10.67], [0.0, 6.84, 11.0], [-1.49, 5.14, 11.32], [-1.49, 6.26, 12.63], [0.0, 4.56, 12.94], [-11.94, 6.82, 13.29], [-1.49, 4.0, 14.57], [-1.49, 6.26, 14.92], [-11.94, 4.56, 15.26], [-0.0, 5.62, 16.69], [-1.49, 3.93, 16.74], [-1.51, 6.17, 17.27], [-10.19, 5.27, 31.77], [-8.2, 3.29, 30.68], [-10.19, 5.27, 29.49], [-8.19, 5.27, 28.25], [-10.18, 3.29, 27.06], [-8.19, 5.27, 25.95], [-8.2, 3.29, 24.71], [-10.18, 5.27, 23.53], [-8.18, 3.26, 22.32], [-10.17, 3.33, 21.09], [-8.54, 5.27, 19.45], [-6.1, 6.71, 18.82], [-6.21, 5.27, 31.77], [-4.22, 3.29, 30.68], [-6.2, 5.27, 29.49], [-4.21, 5.27, 28.25], [-6.2, 3.29, 27.06], [-4.21, 5.27, 25.95], [-4.21, 3.29, 24.71], [-6.21, 5.26, 23.49], [-4.23, 3.17, 22.34], [-6.21, 3.21, 21.08], [-4.23, 5.25, 20.28], [-1.87, 7.46, 18.8], [-2.23, 5.27, 31.77], [-0.23, 3.29, 30.68], [-2.22, 5.27, 29.49], [-0.23, 5.27, 28.25], [-2.22, 3.29, 27.06], [-0.23, 5.27, 25.95], [-0.23, 3.29, 24.71], [-2.25, 5.25, 23.54], [-0.24, 3.38, 22.37], [-2.23, 3.21, 21.1], [-0.21, 5.18, 19.45], [-10.31, 7.64, 18.77], [-10.19, 1.3, 31.77], [-8.2, 7.25, 30.68], [-10.19, 1.3, 29.49], [-8.19, 1.3, 28.25], [-10.18, 7.25, 27.06], [-8.19, 1.31, 25.95], [-8.2, 7.25, 24.71], [-10.18, 1.29, 23.49], [-8.22, 7.23, 22.32], [-10.19, 7.18, 21.08], [-7.88, 1.3, 19.46], [-6.11, 3.68, 18.77], [-6.21, 1.3, 31.77], [-4.22, 7.25, 30.68], [-6.2, 1.3, 29.49], [-4.21, 1.3, 28.25], [-6.2, 7.25, 27.06], [-4.21, 1.31, 25.95], [-4.21, 7.25, 24.71], [-6.21, 1.3, 23.54], [-4.21, 7.35, 22.37], [-6.23, 7.31, 21.09], [-4.27, 1.21, 19.42], [-2.6, 3.49, 18.8], [-2.23, 1.3, 31.77], [-0.23, 7.25, 30.68], [-2.22, 1.3, 29.49], [-0.23, 1.3, 28.25], [-2.22, 7.25, 27.06], [-0.23, 1.31, 25.95], [-0.23, 7.25, 24.71], [-2.19, 1.29, 23.55], [-0.23, 7.14, 22.34], [-2.23, 7.18, 21.1], [-0.24, 1.28, 20.29], [-10.32, 2.74, 18.82]], "largest_force_eV_per_A": 0.049}, "run_times": ["structure search with the learned potential PET-MAD and D3 (216 atoms): 400 s on 16 vCPUs (AMD EPYC).", "r²SCAN+rVV10 relaxation of a slab in our DFT code, 3 runs (72 to 216 atoms): 129 to 669 s each on 16 vCPUs (Intel Xeon).", "r²SCAN+rVV10 single point of a slab in our DFT code, 3 runs (72 to 216 atoms): 101 to 509 s each on 16 vCPUs (Intel Xeon)."]}